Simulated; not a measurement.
{"formula": "Sr2MgAu2", "space_group": "P4/mbm", "property": "Bader charges", "method": {"name": "r²SCAN, with Bader's analysis of the density", "program": "our DFT code", "known_error": "In our tests on over 100 crystals, our DFT code's and VASP's mean charges of an element differed by 0.01 e in the median, and by about 0.3 e at most, in perchlorates, where our DFT code's match a calculation with all the electrons."}, "notes": ["A Bader charge is not an oxidation state: in a salt it's usually smaller, and in an alloy it also counts how the atoms share the space.", "Our own script averages the atoms' charges, and gives any maximum of the density on a bond between two like atoms of a non-metal or metalloid to those atoms.", "Electrons between the atoms, as in an electride, count as an atom's unless the density has a maximum there.", "The values leave out spin–orbit coupling."], "structure": {"cell": {"a": 7.999, "c": 4.393}, "sites": [["Sr", "4g", 0.17, 0.67, 0], ["Mg", "2b", 0, 0, 0.5], ["Au", "4h", 0.3679, 0.8679, 0.5]], "relaxed_in": "r²SCAN", "starting_structure": "a calculated one from the Alexandria database"}, "values": {"mean_charges_e": {"Sr": 1.34, "Mg": 0.7, "Au": -1.69}, "mean_basin_volumes_Å3": {"Sr": 20.3, "Mg": 20.7, "Au": 39.6}}, "ground_state": {"method": "r²SCAN", "program": "our DFT code", "energy_above_hull_meV_per_atom": 49, "magnetic_order": "none"}, "notes_on_the_results": {"notes": ["The remaining notes are on the crystal's structure and ground state.", "Another structure of this formula, one from Alexandria in space group C2/m, lies 26 meV per atom below the crystal."]}, "run_times": {"this_property": ["Our DFT code, r²SCAN single point with Bader charges (10 atoms, 350 k-points): 33 s on 4 vCPUs (Intel Xeon)."]}}